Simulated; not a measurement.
{"formula": "Mg6CoGa2", "space_group": "Imm2", "property": "orbital make-up of the electronic states", "method": {"name": "r²SCAN, with Löwdin's projections of the states", "program": "our DFT code", "known_error": "In our tests on 61 crystals, our DFT code and VASP agreed within 0.05 eV on a centre and 1 point on a share nine times in ten, but another choice of orbitals often changes a share by 10 to 60% of itself, and typically moves a centre by 0.1 eV, or by 0.3 for an early metal's d and 0.7 for a metal's p."}, "notes": ["Our DFT code projects the states on free atoms' orbitals, made orthogonal by Löwdin's method, and our own script averages over energy, so counts and shares are approximate.", "A shell's centre is the mean energy of the middle 80% of its filled states, over all its element's atoms, and its marks are the means around their 10% and 90% points. Its count includes its share of the bonds, so a formally empty shell has one too.", "Energies are from the Fermi level, and states are counted down to −12 eV, or −17 for Ga 4s and Ga 4p. A shell may have gaps between its marks, so its centre is a mean and needn't be a level. Weight in a distant band can pull a mark far out, and the centre too.", "Densities of states are of both spins, and are converged to about 5%, except beside narrow peaks and in dips. Those at the Fermi level are averaged over about 0.1 eV, so beside a steep edge they take in its tail.", "The rest of the states lies in shells that aren't named, such as most elements' outer s, or in no orbital, as between the atoms. Most metals' empty p shells aren't projected on, so their neighbours' counts and shares take in part of that weight.", "The remaining notes are on the crystal's structure and ground state.", "r²SCAN puts the magnetic metals Cr, Fe and Co too low in energy beside many of their compounds, so one that has been made can seem unstable, most of all where that element is among its competing phases.", "r²SCAN can give a metal moments that are too large, or that the real one lacks, and can choose the wrong order."], "caution": "The crystal's structure or ground state is in some doubt; see the notes after the results.", "structure": {"cell": {"a": 6.278, "b": 13.57, "c": 7.863}, "sites": [["Mg", "2a", 0, 0, 0], ["Mg", "2b", 0, 0.5, 0.4487], ["Mg", "4c", 0.2443, 0, 0.3383], ["Mg", "4d", 0, 0.1487, 0.558], ["Mg", "4d", 0, 0.3778, 0.0822], ["Mg", "8e", 0.2408, 0.1843, 0.8888], ["Co", "4c", 0.1823, 0, 0.7046], ["Ga", "4d", 0, 0.173, 0.2026], ["Ga", "4d", 0, 0.3399, 0.7055]], "relaxed_in": "r²SCAN", "starting_structure": "a calculated one from the Alexandria database"}, "values": {"filled_shells": {"Co 3d": {"electrons_per_atom": 8.1, "centre_eV": -1.84, "lower_mark_eV": -3.2, "upper_mark_eV": -0.6}, "Ga 4s": {"electrons_per_atom": 1.6, "centre_eV": -6.08, "lower_mark_eV": -8.5, "upper_mark_eV": -2.0}, "Ga 4p": {"electrons_per_atom": 3.3, "centre_eV": -2.61, "lower_mark_eV": -5.8, "upper_mark_eV": -0.5}}, "states_at_the_fermi_level_per_eV_per_atom": 0.35, "mean_states_per_eV_per_atom_in_ranges_from_the_fermi_level": {"−1.5 to 0 eV": 0.53, "−0.3 to 0 eV": 0.36, "0 to 0.3 eV": 0.34, "0 to 1.5 eV": 0.39}, "shares_at_the_fermi_level_percent": {"Ga 4p": 40, "Co 3d": 19, "Ga 4s": 3, "the rest": 37}, "states_at_the_fermi_level_per_eV_per_atom_of_its_element": {"Co 3d": 0.6, "Ga 4s": 0.056, "Ga 4p": 0.64}}, "ground_state": {"method": "r²SCAN", "program": "our DFT code", "energy_above_hull_meV_per_atom": 66, "magnetic_order": "ferromagnetic", "kind_of_order_is_decided_in_this_method": false}, "notes_on_the_results": {"notes": ["Within 1.5 eV of the Fermi level the density of states, per eV and atom and averaged over about 0.1 eV, is highest (0.66) at −0.75 eV. Within 1.5 eV of the Fermi level it is lowest (0.33) at +0.15 eV.", "The remaining notes are on the crystal's structure and ground state.", "The crystal's relaxation began in space group P-62m with 9 atoms in the primitive cell, and didn't keep that symmetry.", "The magnetic order is undecided, since an order that lay near or below parallel spins in rougher runs has no final run on this structure."]}, "run_times": {"this_property": ["Our DFT code, r²SCAN single point with density of states (36 atoms, 100 k-points, 567-point k-mesh for the density of states, spin-polarised): 17 min on 16 vCPUs (AMD EPYC)."]}}